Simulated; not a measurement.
{"formula": "WMo2Se2S4", "space_group": "P-6m2", "property": "Bader charges", "method": {"name": "r²SCAN+rVV10, with Bader's analysis of the density", "program": "our DFT code", "known_error": "In our tests on over 100 crystals, our DFT code's and VASP's mean charges of an element differed by 0.01 e in the median, and by about 0.3 e at most, in perchlorates, where our DFT code's match a calculation with all the electrons."}, "notes": ["A Bader charge is not an oxidation state: in a salt it's usually smaller, and in an alloy it also counts how the atoms share the space.", "Our own script averages the atoms' charges, and gives any maximum of the density on a bond between two like atoms of a non-metal or metalloid to those atoms.", "The values leave out spin–orbit coupling.", "The remaining notes are on the crystal's structure and ground state.", "With spin–orbit coupling a gap in r²SCAN+rVV10 is usually too narrow, so it needn't be nearer the real one than the gap without."], "caution": "The crystal's structure or ground state is in some doubt; see the notes after the results.", "values": {"mean_charges_e": {"W": 1.14, "Mo": 1.33, "Se": -0.56, "S": -0.67}, "mean_basin_volumes_Å3": {"W": 13.8, "Mo": 12.6, "Se": 22.8, "S": 22.7}}, "structure": {"cell": {"a": 3.214, "c": 19.597}, "sites": [["W", "1a", 0, 0, 0], ["Mo", "2h", "1/3", "2/3", 0.327], ["Se", "2h", "1/3", "2/3", 0.0866], ["S", "2g", 0, 0, 0.2483], ["S", "2g", 0, 0, 0.4057]], "relaxed_in": "r²SCAN+rVV10", "starting_structure": "a calculated one from the Alexandria database"}, "ground_state": {"method": "r²SCAN+rVV10", "program": "our DFT code", "energy_above_hull_meV_per_atom": 41, "magnetic_order": "none"}, "notes_on_the_results": {"notes": ["The remaining notes are on the crystal's structure and ground state.", "Another structure of this formula, one from the Materials Project in space group P3m1, lies 6 meV per atom below the crystal.", "At its size, the gap in r²SCAN+rVV10 is typically 20 to 40% too narrow, by our tests, and can be under half the real one."]}, "run_times": {"this_property": ["Our DFT code, r²SCAN+rVV10 single point with Bader charges (9 atoms, 288 k-points): 28 s on 4 vCPUs (AMD EPYC)."]}}